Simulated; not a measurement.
{"formula": "La3FeO6", "space_group": "Cmc2_1", "property": "infrared spectrum", "method": {"name": "r²SCAN+U (U = 2.5 eV on Fe), from the harmonic vibrations at Γ and the Born charges, with those charges from Berry phases, and with the electronic permittivity in HSE06", "program": "dft", "known_error": "In our tests of r²SCAN on 200 measured infrared and Raman lines of 41 crystals, half of the frequencies were within 1.6% and nine in ten within 7%, soft ones worst, but no intensity was compared with a measurement; none of those tests was on a magnet."}, "notes": ["In our tests HSE06's electronic permittivity was 5% below the measured one in MnO, and 7 to 25% below PBEsol+U's in four oxides.", "By symmetry, the optical modes are 13A2, seen in Raman spectra alone; and 16A1 + 12B1 + 16B2, seen in both Raman and infrared spectra.", "The lines are at their harmonic, transverse frequencies. Stability away from Γ wasn't calculated. Intensities are areas, averaged over directions and for a mole of the formula as it's written. A relative one has the largest as 100, and is null where symmetry forbids the line. Brackets give the direction of the field that is absorbed. Only the main shares of the kinetic energy are given. A line with no motion named may still stretch bonds.", "The remaining notes are on the crystal's structure and ground state.", "In our tests on oxides, the gap in r²SCAN with a U missed measured ones by 0.5 eV on average, and was about as often too wide as too narrow.", "r²SCAN+U can choose the wrong magnetic order, or give one to a crystal that really has none."], "caution": "Some of these results are doubtful; see the notes after them.", "values": {"infrared_active_lines": 44, "strongest_line_cm-1": 281, "its_intensity_km_per_mol": 941, "total_intensity_km_per_mol": 8458, "highest_polar_longitudinal_frequency_cm-1": 644, "lines": [{"frequency_cm-1": 67, "symmetry": "A2", "relative_intensity": null, "raman_active": true, "kinetic_energy": "La 85%"}, {"frequency_cm-1": 95, "symmetry": "B1 (∥ a)", "relative_intensity": 0, "raman_active": true, "kinetic_energy": "La 96%"}, {"frequency_cm-1": 103, "symmetry": "B1 (∥ a)", "relative_intensity": 0, "raman_active": true, "kinetic_energy": "La 91%"}, {"frequency_cm-1": 105, "symmetry": "B2 (∥ b)", "relative_intensity": 3, "raman_active": true, "kinetic_energy": "La 94%"}, {"frequency_cm-1": 110, "symmetry": "A2", "relative_intensity": null, "raman_active": true, "kinetic_energy": "La 95%"}, {"frequency_cm-1": 111, "symmetry": "A1 (∥ c)", "relative_intensity": 0, "raman_active": true, "kinetic_energy": "La 93%"}, {"frequency_cm-1": 122, "symmetry": "A1 (∥ c)", "relative_intensity": 0, "raman_active": true, "kinetic_energy": "La 82%"}, {"frequency_cm-1": 125, "symmetry": "A1 (∥ c)", "relative_intensity": 0, "raman_active": true, "kinetic_energy": "La 73%, Fe 21%"}, {"frequency_cm-1": 129, "symmetry": "A2", "relative_intensity": null, "raman_active": true, "kinetic_energy": "La 84%, O 16%"}, {"frequency_cm-1": 129, "symmetry": "B2 (∥ b)", "relative_intensity": 0, "raman_active": true, "kinetic_energy": "La 95%"}, {"frequency_cm-1": 140, "symmetry": "A2", "relative_intensity": null, "raman_active": true, "kinetic_energy": "La 68%, Fe 20%"}, {"frequency_cm-1": 149, "symmetry": "B1 (∥ a)", "relative_intensity": 47, "raman_active": true, "kinetic_energy": "Fe 35%, La 34%, O 32%", "motion": "shifts FeO₄ groups"}, {"frequency_cm-1": 155, "symmetry": "A1 (∥ c)", "relative_intensity": 34, "raman_active": true, "kinetic_energy": "O 71%, La 15%", "motion": "stretches La–O"}, {"frequency_cm-1": 157, "symmetry": "B2 (∥ b)", "relative_intensity": 6, "raman_active": true, "kinetic_energy": "La 45%, Fe 34%, O 21%"}, {"frequency_cm-1": 159, "symmetry": "A2", "relative_intensity": null, "raman_active": true, "kinetic_energy": "La 46%, Fe 28%, O 27%"}, {"frequency_cm-1": 171, "symmetry": "B2 (∥ b)", "relative_intensity": 43, "raman_active": true, "kinetic_energy": "La 39%, Fe 37%, O 25%"}, {"frequency_cm-1": 175, "symmetry": "A1 (∥ c)", "relative_intensity": 0, "raman_active": true, "kinetic_energy": "La 43%, Fe 29%, O 28%"}, {"frequency_cm-1": 184, "symmetry": "B2 (∥ b)", "relative_intensity": 4, "raman_active": true, "kinetic_energy": "La 86%"}, {"frequency_cm-1": 192, "symmetry": "B1 (∥ a)", "relative_intensity": 6, "raman_active": true, "kinetic_energy": "O 89%", "motion": "turns FeO₄ groups"}, {"frequency_cm-1": 197, "symmetry": "A2", "relative_intensity": null, "raman_active": true, "kinetic_energy": "O 87%", "motion": "turns FeO₄ groups"}, {"frequency_cm-1": 212, "symmetry": "A1 (∥ c)", "relative_intensity": 15, "raman_active": true, "kinetic_energy": "O 56%, La 24%, Fe 20%"}, {"frequency_cm-1": 216, "symmetry": "B1 (∥ a)", "relative_intensity": 4, "raman_active": true, "kinetic_energy": "La 77%, O 17%"}, {"frequency_cm-1": 229, "symmetry": "B2 (∥ b)", "relative_intensity": 0, "raman_active": true, "kinetic_energy": "La 51%, O 27%, Fe 22%"}, {"frequency_cm-1": 229, "symmetry": "A1 (∥ c)", "relative_intensity": 0, "raman_active": true, "kinetic_energy": "La 76%, O 15%"}, {"frequency_cm-1": 240, "symmetry": "A2", "relative_intensity": null, "raman_active": true, "kinetic_energy": "O 85%", "motion": "turns FeO₄ groups"}, {"frequency_cm-1": 265, "symmetry": "A1 (∥ c)", "relative_intensity": 45, "raman_active": true, "kinetic_energy": "O 88%", "motion": "stretches La–O"}, {"frequency_cm-1": 270, "symmetry": "B1 (∥ a)", "relative_intensity": 49, "raman_active": true, "kinetic_energy": "O 89%", "motion": "stretches La–O"}, {"frequency_cm-1": 273, "symmetry": "B2 (∥ b)", "relative_intensity": 4, "raman_active": true, "kinetic_energy": "O 97%", "motion": "turns FeO₄ groups"}, {"frequency_cm-1": 276, "symmetry": "B1 (∥ a)", "relative_intensity": 44, "raman_active": true, "kinetic_energy": "O 89%", "motion": "stretches La–O"}, {"frequency_cm-1": 281, "symmetry": "B2 (∥ b)", "relative_intensity": 100, "raman_active": true, "kinetic_energy": "O 84%", "motion": "bends FeO₄ groups"}, {"frequency_cm-1": 287, "symmetry": "A1 (∥ c)", "relative_intensity": 3, "raman_active": true, "kinetic_energy": "O 93%", "motion": "bends FeO₄ groups"}, {"frequency_cm-1": 289, "symmetry": "A2", "relative_intensity": null, "raman_active": true, "kinetic_energy": "O 96%", "motion": "bends FeO₄ groups"}, {"frequency_cm-1": 291, "symmetry": "B1 (∥ a)", "relative_intensity": 37, "raman_active": true, "kinetic_energy": "O 95%", "motion": "stretches La–O"}, {"frequency_cm-1": 296, "symmetry": "B2 (∥ b)", "relative_intensity": 48, "raman_active": true, "kinetic_energy": "O 89%", "motion": "bends FeO₄ groups"}, {"frequency_cm-1": 297, "symmetry": "A1 (∥ c)", "relative_intensity": 97, "raman_active": true, "kinetic_energy": "O 89%", "motion": "stretches La–O"}, {"frequency_cm-1": 298, "symmetry": "B1 (∥ a)", "relative_intensity": 20, "raman_active": true, "kinetic_energy": "O 92%", "motion": "stretches La–O"}, {"frequency_cm-1": 300, "symmetry": "A2", "relative_intensity": null, "raman_active": true, "kinetic_energy": "O 98%", "motion": "stretches La–O"}, {"frequency_cm-1": 327, "symmetry": "A2", "relative_intensity": null, "raman_active": true, "kinetic_energy": "O 91%", "motion": "bends FeO₄ groups"}, {"frequency_cm-1": 338, "symmetry": "A1 (∥ c)", "relative_intensity": 21, "raman_active": true, "kinetic_energy": "O 97%", "motion": "stretches La–O"}, {"frequency_cm-1": 340, "symmetry": "B1 (∥ a)", "relative_intensity": 15, "raman_active": true, "kinetic_energy": "O 98%", "motion": "stretches La–O"}, {"frequency_cm-1": 353, "symmetry": "A2", "relative_intensity": null, "raman_active": true, "kinetic_energy": "O 98%", "motion": "stretches La–O"}, {"frequency_cm-1": 355, "symmetry": "A1 (∥ c)", "relative_intensity": 34, "raman_active": true, "kinetic_energy": "O 78%, Fe 22%", "motion": "bends FeO₄ groups"}, {"frequency_cm-1": 355, "symmetry": "B2 (∥ b)", "relative_intensity": 0, "raman_active": true, "kinetic_energy": "O 99%", "motion": "stretches La–O"}, {"frequency_cm-1": 381, "symmetry": "B2 (∥ b)", "relative_intensity": 13, "raman_active": true, "kinetic_energy": "O 84%", "motion": "bends FeO₄ groups"}, {"frequency_cm-1": 453, "symmetry": "B1 (∥ a)", "relative_intensity": 0, "raman_active": true, "kinetic_energy": "O 86%", "motion": "stretches La–O"}, {"frequency_cm-1": 476, "symmetry": "B2 (∥ b)", "relative_intensity": 8, "raman_active": true, "kinetic_energy": "O 98%", "motion": "stretches La–O"}, {"frequency_cm-1": 477, "symmetry": "A2", "relative_intensity": null, "raman_active": true, "kinetic_energy": "O 95%", "motion": "stretches La–O"}, {"frequency_cm-1": 491, "symmetry": "A1 (∥ c)", "relative_intensity": 3, "raman_active": true, "kinetic_energy": "O 93%", "motion": "stretches La–O"}, {"frequency_cm-1": 500, "symmetry": "B2 (∥ b)", "relative_intensity": 0, "raman_active": true, "kinetic_energy": "O 82%, Fe 18%"}, {"frequency_cm-1": 522, "symmetry": "B2 (∥ b)", "relative_intensity": 56, "raman_active": true, "kinetic_energy": "O 81%, Fe 19%", "motion": "stretches Fe–O antisymmetrically"}, {"frequency_cm-1": 523, "symmetry": "A1 (∥ c)", "relative_intensity": 41, "raman_active": true, "kinetic_energy": "O 78%, Fe 22%", "motion": "stretches Fe–O antisymmetrically"}, {"frequency_cm-1": 531, "symmetry": "B1 (∥ a)", "relative_intensity": 63, "raman_active": true, "kinetic_energy": "O 89%", "motion": "stretches Fe–O antisymmetrically"}, {"frequency_cm-1": 554, "symmetry": "A1 (∥ c)", "relative_intensity": 32, "raman_active": true, "kinetic_energy": "O 79%, Fe 20%", "motion": "stretches Fe–O antisymmetrically"}, {"frequency_cm-1": 563, "symmetry": "A2", "relative_intensity": null, "raman_active": true, "kinetic_energy": "O 84%, Fe 15%", "motion": "stretches Fe–O antisymmetrically"}, {"frequency_cm-1": 574, "symmetry": "B2 (∥ b)", "relative_intensity": 2, "raman_active": true, "kinetic_energy": "O 92%", "motion": "stretches La–O"}, {"frequency_cm-1": 618, "symmetry": "A1 (∥ c)", "relative_intensity": 0, "raman_active": true, "kinetic_energy": "O 98%", "motion": "stretches Fe–O symmetrically"}, {"frequency_cm-1": 638, "symmetry": "B2 (∥ b)", "relative_intensity": 0, "raman_active": true, "kinetic_energy": "O 96%", "motion": "stretches Fe–O"}]}, "structure": {"cell": {"a": 9.403, "b": 11.831, "c": 5.713}, "sites": [["La", "4a", 0, 0.1053, 0], ["La", "8b", 0.1937, 0.393, 0.0375], ["Fe", "4a", 0, 0.3083, 0.573], ["O", "4a", 0, 0.2855, 0.2449], ["O", "4a", 0, 0.455, 0.7059], ["O", "8b", 0.1521, 0.2397, 0.7397], ["O", "8b", 0.1594, 0.0116, 0.2713]], "relaxed_in": "r²SCAN+U (U = 2.5 eV on Fe)", "starting_structure": "a calculated one from the Materials Project"}, "ground_state": {"method": "r²SCAN+U", "program": "dft", "energy_above_hull_meV_per_atom": 10, "magnetic_order": "ferromagnetic"}, "notes_on_the_results": {"notes": ["The second strongest line, at 297 cm⁻¹, is 97% as strong as the strongest, so a small error could make them change places.", "The Born charges, as means over directions and each element's atoms, are 4.12 for La, 2.61 for Fe and −2.49 for O."]}, "run_times": {"this_property": ["r²SCAN+U finite-difference Γ-point phonons with their ground state (20 atoms, 32 k-points, spin-polarised): 9.1 min on 16 vCPUs (AMD EPYC).", "r²SCAN+U single point with Berry-phase polarisation, 9 runs (20 atoms, 36 k-points, spin-polarised): 2.2 to 3.3 min each on 4 vCPUs, summing to 22 min.", "r²SCAN+U single point with Berry-phase polarisation, 26 runs (20 atoms, 36 k-points, spin-polarised): 47 to 89 s each on 16 vCPUs (AMD EPYC), summing to 30 min.", "HSE06 single point (20 atoms, 8 k-points, spin-polarised): 46 s on 16 vCPUs (AMD EPYC).", "HSE06 DFPT permittivity and Born charges with their ground state (20 atoms, 8 k-points, spin-polarised): 13 min on 16 vCPUs (AMD EPYC).", "Together these used 16 vCPU-hours."]}}